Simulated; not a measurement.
{"formula": "V2O5", "space_group": "Pmmn", "property": "Seebeck coefficient against doping and temperature", "of": {"carriers": "electrons"}, "method": {"name": "Boltzmann equation at a constant relaxation time, on r²SCAN's bands with spin–orbit coupling and without rVV10", "program": "The DFT code and BoltzTraP2 26.3.1", "known_error": "In our only tests with gaps over 1 eV in r²SCAN, on three oxides and TiCoSb, whose gaps reach 2.2 eV, it fell short of all 14 measured coefficients, typically by a third. Our checks add no k-points between the lines that a note describes, so a value can occasionally be off by several times what they show, above all where many bands cross near an edge, as in a supercell."}, "notes": ["Each mass is that of one parabolic band with as many electrons and the same conductivity or Seebeck coefficient.", "The values without an axis are for grains of all orientations side by side.", "While one sign of carrier conducts, the coefficient depends on how the relaxation time changes with energy, and not on its length. The second set of values has scattering in proportion to the density of states, which in doped crystals missed measurements by more, nearly always falling short, and sometimes had the wrong sign.", "Doping only moves the Fermi level in the static crystal's bands, which is crude at 10²¹ per cm³. Phonon drag and polarons are left out, and whether the crystal can be so doped or so heated isn't calculated.", "The remaining notes are on the crystal's structure and ground state.", "A real form can lie above another if it is made at high pressure or temperature. DFT can also misrank two forms, as r²SCAN puts rutile above anatase, and hcp Co above bcc.", "In our tests on thirteen oxides of pentavalent V, the gap in r²SCAN was from 13% narrower than the measured one to 30% wider, and more often wider."], "caution": "Some of these results are doubtful; see the notes after them.", "structure": {"origin_choice": 2, "cell": {"a": 3.535, "b": 11.564, "c": 4.222}, "sites": [["V", "4e", 0.25, 0.1018, 0.1118], ["O", "2a", 0.25, 0.25, 1.0064], ["O", "4e", 0.25, 0.1032, 0.4852], ["O", "4e", 0.25, 0.5687, 0.9962]], "relaxed_in": "r²SCAN+rVV10", "starting_structure": "a measured one from the Crystallography Open Database"}, "values": {"net_doping_per_cm3": [1e+18, 1e+19, 1e+20, 1e+21], "seebeck_coefficient_microvolt_per_K": {"300 K": [-638, -440, -247, -91], "600 K": [-731, -533, -336, -154], "900 K": [-780, -581, -384, -192]}, "seebeck_coefficient_with_scattering_by_density_of_states_microvolt_per_K": {"300 K": [-584, -386, -194, -39], "600 K": [-668, -470, -274, -93], "900 K": [-720, -522, -324, -136]}, "seebeck_coefficient_by_axis_microvolt_per_K": {"a": {"300 K": [-642, -444, -252, -98], "600 K": [-739, -540, -344, -161], "900 K": [-785, -587, -389, -197]}, "b": {"300 K": [-634, -436, null, null], "600 K": [null, null, null, null], "900 K": [null, null, null, null]}, "c": {"300 K": [-630, -432, -238, -75], "600 K": [-704, -506, -309, -117], "900 K": [-739, -541, -342, -144]}}, "conductivity_over_relaxation_time_1e18_per_ohm_m_s": {"300 K": [0.0097, 0.097, 0.96, 8.3], "600 K": [0.008, 0.08, 0.79, 7.0], "900 K": [0.0064, 0.064, 0.63, 5.7]}, "conductivity_over_relaxation_time_by_axis_1e18_per_ohm_m_s": {"a": {"300 K": [0.016, 0.16, 1.6, 15], "600 K": [0.014, 0.14, 1.4, 13], "900 K": [0.012, 0.12, 1.2, 11]}, "b": {"300 K": [0.008, 0.08, null, null], "600 K": [null, null, null, null], "900 K": [null, null, null, null]}, "c": {"300 K": [0.0048, 0.048, 0.47, 3.7], "600 K": [0.0035, 0.035, 0.34, 2.7], "900 K": [0.0024, 0.024, 0.23, 1.9]}}, "undoped_seebeck_coefficient_microvolt_per_K": {"900 K": 243}, "undoped_seebeck_coefficient_with_scattering_by_density_of_states_microvolt_per_K": {"900 K": -180}, "undoped_seebeck_coefficient_by_axis_microvolt_per_K": {"a": {"900 K": -631}, "b": {"900 K": null}, "c": {"900 K": 1078}}, "undoped_conductivity_over_relaxation_time_1e18_per_ohm_m_s": {"900 K": 3.6e-05}, "undoped_conductivity_over_relaxation_time_by_axis_1e18_per_ohm_m_s": {"a": {"900 K": 3.7e-05}, "b": {"900 K": null}, "c": {"900 K": 5.1e-05}}, "undoped_carriers_of_each_sign_per_cm3": {"900 K": 2300000000000000.0}, "fermi_level_above_the_conduction_band_bottom_eV": {"300 K": [-0.13, -0.07, 0.0, 0.1], "600 K": [-0.32, -0.2, -0.07, 0.07], "900 K": [-0.53, -0.35, -0.17, 0.03]}, "conductivity_mass_in_electron_masses": {"300 K": [2.9, 2.9, 2.9, 3.4], "600 K": [3.5, 3.5, 3.6, 4.1], "900 K": [4.4, 4.4, 4.5, 4.9]}, "seebeck_mass_in_electron_masses": {"300 K": [3.1, 3.1, 3.1, 3.2], "600 K": [3.1, 3.1, 3.1, 3.2], "900 K": [3.1, 3.1, 3.1, 3.0]}, "highest_power_factor_over_relaxation_time_1e10_W_per_m_K2_s": {"300 K": 7.6, "600 K": 16, "900 K": 21}, "doping_at_that_power_factor_per_cm3": {"300 K": 4e+20, "600 K": 9e+20, "900 K": 1e+21}, "seebeck_coefficient_at_that_power_factor_microvolt_per_K": {"300 K": -139, "600 K": -165, "900 K": -192}, "gap_of_these_bands_eV": 2.05}, "ground_state": {"method": "r²SCAN+rVV10", "program": "dft", "energy_above_hull_meV_per_atom": 13, "magnetic_order": "none"}, "notes_on_the_results": {"notes": ["The bands have a gap of 2.05 eV, against a gap of 2.05 eV without spin–orbit coupling.", "Within 0.3 eV of their bottom, the conduction bands have minima at Γ (one valley) and at the zone-boundary point k = (0, 0.5, 0) (one valley, 0.08 eV higher). Here k is in the reciprocal axes of the conventional cell. Valleys with a barrier of under 15 meV between them count as one. Where two bands cross, the interpolation can make the crossing look like a valley.", "The sums count the calculated bands' states within 1.2 eV of the band edges, with BoltzTraP2's limit on the Fermi function's argument (fd._FD_XMAX) set to 60. For the second set, our script finds the mean squared velocity at each energy in bins of 0.005 meV, on up to eight randomly shifted k-meshes.", "BoltzTraP2 interpolated the bands from 684 k-points that symmetry leaves distinct, and misses further points near the edges by about 1 meV. The crystal's lattice planes lie up to 11.6 Å apart, so each k-point near a band edge was put on a line of 16 across the zone, at right angles to those planes. As a check, the sums were repeated with lines of half as many, and with a Fourier series that is smoother from one line to the next, each time with other random shifts. That changes the given tables of Seebeck coefficients and conductivities by 5% or less, with a coefficient's size taken as at least 86 μV/K and at most 500. Any that it changes by over 5%, or doesn't give, is null, as is an axis's coefficient wherever its conductivity is. So is any mass or power factor that rests on one, or itself changes by over 10%, or whose best doping isn't settled.", "The undoped values hang on the gap, and the coefficient above all on the assumption that electrons and holes have the same relaxation time. At 900 K the two sets disagree even in its sign, so the bands alone don't settle it. At 900 K they hold only for a perfect crystal, since a real one's defects can outnumber so few carriers. At 300 and 600 K so few carriers cross the gap that they aren't given.", "The highest power factor is sought among the dopings of 10¹⁷ to 10²¹ per cm³ that give the coefficient the carriers' own sign, and leave the Fermi level within 0.5 eV of the gap. At 900 K it is still rising at one of those limits.", "The remaining notes are on the crystal's structure and ground state.", "The crystal lies 13 meV per atom above another structure of this formula, one from our own calculations in space group P4/n."]}, "run_times": {"this_property": ["r²SCAN single point, 2 runs (14 atoms): 7 s (48 k-points) and 10 s (224 k-points) on 4 vCPUs.", "r²SCAN single point with band energies (14 atoms, 48 k-points, bands at 97 k-points): 6 s on 16 vCPUs (AMD EPYC).", "r²SCAN single point with band energies, 2 runs (14 atoms, 48 k-points): 6 s (bands at 8 k-points) and 9 s (bands at 31 k-points) on 4 vCPUs (Intel Xeon).", "r²SCAN+SOC single point with band energies, 5 runs (14 atoms, 48 k-points): from 16 s (bands at 56 k-points) to 53 s (bands at 179 k-points) on 16 vCPUs, summing to 2.2 min.", "BoltzTraP2, band interpolation and Boltzmann transport, 3 runs (14 atoms, 12 bands): from 19 s (380 irreducible k-points) to 22 s (684 irreducible k-points) on 4 vCPUs (AMD EPYC), summing to 63 s.", "BoltzTraP2, band interpolation and search for valleys (14 atoms, 12 bands, 151 irreducible k-points): 2 s on 4 vCPUs (AMD EPYC).", "Together these used 43 vCPU-minutes."]}}